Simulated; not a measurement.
{"formula": "GaSnSbO6", "space_group": "P-31c", "property": "Seebeck coefficient against doping and temperature", "of": {"carriers": "holes"}, "method": {"name": "Boltzmann equation at a constant relaxation time, on HSE06's bands with spin–orbit coupling, as our own script fitted them to its levels and r²SCAN's", "program": "The DFT code and BoltzTraP2 26.3.1", "known_error": "In our only tests with gaps over 1 eV in r²SCAN, on three oxides and TiCoSb, whose gaps reach 2.2 eV, it fell short of all 14 measured coefficients, typically by a third."}, "notes": ["BoltzTraP2 interpolated the bands from 150 k-points that symmetry leaves distinct, and misses further points near the edges by about 4 meV.", "Each mass is that of one parabolic band with as many holes and the same conductivity or Seebeck coefficient.", "The values without an axis are for grains of all orientations side by side.", "While one sign of carrier conducts, the coefficient depends on how the relaxation time changes with energy, and not on its length. The second set of values has scattering in proportion to the density of states, which in doped crystals missed measurements by more, nearly always falling short, and sometimes had the wrong sign.", "Doping only moves the Fermi level in the static crystal's bands, which is crude at 10²¹ per cm³. Phonon drag and polarons are left out, and whether the crystal can be so doped or so heated isn't calculated.", "The remaining notes are on the crystal's structure and ground state.", "The gap of an oxide of Zn, Cd, In or tetravalent Sn in r²SCAN is often half the real one."], "caution": "Some of these results are doubtful; see the notes after them.", "values": {"net_doping_per_cm3": [1e+18, 1e+19, 1e+20, 1e+21], "seebeck_coefficient_microvolt_per_K": {"300 K": [750, 552, 355, 180], "600 K": [874, 676, 478, 286], "900 K": [918, 720, 521, 324]}, "seebeck_coefficient_with_scattering_by_density_of_states_microvolt_per_K": {"300 K": [684, 486, 288, 98], "600 K": [812, 614, 417, 229], "900 K": [886, 688, 490, 298]}, "seebeck_coefficient_by_axis_microvolt_per_K": {"a": {"300 K": [812, 614, 418, 239], "600 K": [914, 716, 518, 322], "900 K": [947, 749, 551, 352]}, "c": {"300 K": [742, 544, 347, 170], "600 K": [866, 668, 470, 278], "900 K": [910, 712, 514, 317]}}, "conductivity_over_relaxation_time_1e18_per_ohm_m_s": {"300 K": [0.0092, 0.092, 0.9, 7.2], "600 K": [0.0053, 0.053, 0.53, 5.0], "900 K": [0.0044, 0.044, 0.44, 4.3]}, "conductivity_over_relaxation_time_by_axis_1e18_per_ohm_m_s": {"a": {"300 K": [0.0016, 0.016, 0.16, 1.5], "600 K": [0.0014, 0.014, 0.14, 1.4], "900 K": [0.0014, 0.014, 0.14, 1.4]}, "c": {"300 K": [0.024, 0.24, 2.4, 19], "600 K": [0.013, 0.13, 1.3, 12], "900 K": [0.011, 0.11, 1.1, 10]}}, "fermi_level_below_the_valence_band_top_eV": {"300 K": [-0.17, -0.11, -0.05, 0.01], "600 K": [-0.42, -0.3, -0.18, -0.05], "900 K": [-0.67, -0.49, -0.31, -0.13]}, "conductivity_mass_in_electron_masses": {"300 K": [3.1, 3.1, 3.1, 3.9], "600 K": [5.3, 5.3, 5.4, 5.7], "900 K": [6.3, 6.3, 6.4, 6.5]}, "seebeck_mass_in_electron_masses": {"300 K": [7.3, 7.3, 7.3, 8.0], "600 K": [9.5, 9.5, 9.6, 9.8], "900 K": [8.9, 8.9, 8.9, 8.9]}, "highest_power_factor_over_relaxation_time_1e10_W_per_m_K2_s": {"300 K": 23, "600 K": 41, "900 K": 46}, "doping_at_that_power_factor_per_cm3": {"300 K": 1e+21, "600 K": 1e+21, "900 K": 1e+21}, "seebeck_coefficient_at_that_power_factor_microvolt_per_K": {"300 K": 180, "600 K": 286, "900 K": 324}, "gap_of_these_bands_eV": 3.0}, "structure": {"cell": {"a": 5.071, "c": 8.902}, "sites": [["Ga", "2c", "1/3", "2/3", 0.25], ["Sn", "2b", 0, 0, 0], ["Sb", "2d", "2/3", "1/3", 0.25], ["O", "12i", 0.0008, 0.3435, 0.1304]], "relaxed_in": "r²SCAN", "starting_structure": "a calculated one from the Alexandria database"}, "ground_state": {"method": "r²SCAN", "program": "dft", "energy_above_hull_meV_per_atom": 50, "magnetic_order": "none"}, "notes_on_the_results": {"notes": ["The bands are r²SCAN's, corrected by a fit to HSE06's own levels at 50 k-points. Near the edges the fit misses a point that is left out of it by about 12 meV, on average.", "The bands have a gap of 3.00 eV, against a gap of 1.95 eV in r²SCAN with spin–orbit coupling.", "Within 0.3 eV of their top, the valence bands have maxima at Γ (one valley), at a point near k = (0.67, −0.33, 0.31) (2 valleys, 0.09 eV lower), at a point near k = (0.15, −0.05, 0.1) (2 valleys, 0.09 eV lower), at L (one valley, 0.09 eV lower) and further off at other points. Here k is in the reciprocal axes of the conventional cell. Near the valence band's top the fit misses one of HSE06's own levels by 33 meV, so a valley there may be only the fit's, and the holes' masses and coefficients may be well off. Valleys with a barrier of under 15 meV between them count as one.", "The highest power factor is sought among the dopings of 10¹⁷ to 10²¹ per cm³ that give the coefficient the carriers' own sign, and leave the Fermi level within 0.5 eV of the gap. At 300, 600 and 900 K it is still rising at one of those limits."]}, "run_times": {"this_property": ["r²SCAN+SOC single point with band energies, 6 runs (18 atoms, 48 k-points): from 10 s (bands at 8 k-points) to 42 s (bands at 91 k-points) on 16 vCPUs (Intel Xeon), summing to 2.3 min.", "Gaussian-process model of a hybrid's correction to the bands, 4 runs: 2 s each on 4 vCPUs, summing to 8 s.", "HSE06+SOC single point with band energies, 6 runs (18 atoms, 32 k-points, light settings): from 3.0 min (bands at 6 k-points) to 7.7 min (bands at 9 k-points) on 16 vCPUs (Intel Xeon), summing to 26 min.", "BoltzTraP2, band interpolation and Boltzmann transport (18 atoms, 15 bands, 150 irreducible k-points): 7 s on 4 vCPUs (Intel Xeon).", "BoltzTraP2, band interpolation and search for valleys (18 atoms, 15 bands, 150 irreducible k-points): 3 s on 4 vCPUs (Intel Xeon).", "Together these used 7.5 vCPU-hours."]}}